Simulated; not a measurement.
{"formula": "HfNiCuAl", "space_group": "P-3m1", "property": "electric field gradients and quadrupole couplings", "method": {"name": "r²SCAN", "program": "our DFT code", "known_error": "In our tests on 74 crystals, 83 quadrupole couplings of various elements lay typically 10% from the measured ones, and within 25% four times in five, though small ones can be far off."}, "notes": ["The gradients are for atoms at rest. Vzz is the tensor's principal value of largest size. A coupling is the size of eQVzz/h, for the isotope's tabulated quadrupole moment Q (Stone, IAEA, INDC(NDS)-0833, 2021). A site's number counts its element's sites in the structure's order.", "Spin–orbit coupling is left out, which can move the gradients at and beside Hf. In our tests it moved some heavy elements' by next to nothing, and Bi's in Bi₂Se₃ by over half.", "The gradient at Ni is less sure than the known error says. In our repeats of gradients over 0.3 × 10²¹ V/m² that passed our other checks, our DFT code's and VASP's sizes differed by over a quarter at 17 of 48 sites of Ni and 12 of 44 of Ir, against 4% of all others.", "At Hf, Ni, Al1 and Al2, a coarser mesh of k-points may change the gradient by up to a quarter, or by 0.04 × 10²¹ V/m² where it is small."], "values": {"sites": {"Hf": {"Vzz_1e21_V_per_m2": -13.7, "asymmetry": 0.0, "isotope": "177Hf", "quadrupole_coupling_size_MHz": 1119, "highest_NQR_line_MHz": 240}, "Ni": {"Vzz_1e21_V_per_m2": -0.3, "asymmetry": 0.0, "isotope": "61Ni", "quadrupole_coupling_size_MHz": 1.19, "highest_NQR_line_MHz": 0.596}, "Cu": {"Vzz_1e21_V_per_m2": -1.31, "asymmetry": 0.0, "Vzz_axis": "along c (along its bonds to Hf and Ni)", "isotope": "63Cu", "quadrupole_coupling_size_MHz": 6.95, "highest_NQR_line_MHz": 3.47}, "Al1": {"Vzz_1e21_V_per_m2": 4.46, "asymmetry": 0.0, "isotope": "27Al", "quadrupole_coupling_size_MHz": 15.8, "highest_NQR_line_MHz": 4.75}, "Al2": {"Vzz_1e21_V_per_m2": 3.13, "asymmetry": 0.0, "isotope": "27Al", "quadrupole_coupling_size_MHz": 11.1, "highest_NQR_line_MHz": 3.33}}}, "structure": {"cell": {"a": 4.116, "c": 7.957}, "sites": [["Hf", "2d", "1/3", "2/3", 0.2401], ["Ni", "2d", "1/3", "2/3", 0.9152], ["Cu", "2d", "1/3", "2/3", 0.5866], ["Al", "1a", 0, 0, 0], ["Al", "1b", 0, 0, 0.5]], "relaxed_in": "r²SCAN", "starting_structure": "a calculated one from the Open Quantum Materials Database"}, "ground_state": {"method": "r²SCAN", "program": "our DFT code", "energy_above_hull_meV_per_atom": 7, "magnetic_order": "none"}, "notes_on_the_results": {"notes": ["By Löwdin's projections, Cu's d orbitals hold 9.66 electrons, and dxy + dx²−y² − (dxz + dyz)/2 − dz² is +0.01, with z along the axis of Vzz. These counts move charge from anions to cations, so they compare only between sites with like neighbours, and to about 0.03 electron. A positive imbalance makes Vzz more positive, but uneven p orbitals, which aren't counted, often outweigh it."]}, "run_times": {"this_property": ["Our DFT code, r²SCAN single point with electric field gradients, 2 runs (8 atoms): 20 s (1,944 k-points) and 29 s (4,400 k-points) on 16 vCPUs (Intel Xeon).", "Our DFT code, r²SCAN single point (8 atoms, 972 k-points): 47 s on 4 vCPUs (Intel Xeon).", "Together these used 16 vCPU-minutes."]}}